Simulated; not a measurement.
{"formula": "HfTi2Pd9", "space_group": "P4/mmm", "property": "electric field gradients and quadrupole couplings", "method": {"name": "r²SCAN", "program": "our DFT code", "known_error": "In our tests on 74 crystals, none a known magnet or with a U, 83 quadrupole couplings lay typically 10% from the measured ones, but small ones can be far off, and in four salts with nearly degenerate d orbitals Fe's Mössbauer splittings were mostly 1.6 to 3 times too large."}, "notes": ["The gradients are for atoms at rest. Vzz is the tensor's principal value of largest size. A coupling is the size of eQVzz/h, for the isotope's tabulated quadrupole moment Q (Stone, IAEA, INDC(NDS)-0833, 2021). A site's number counts its element's sites in the structure's order.", "Spin–orbit coupling is left out, which can move the gradients at and beside Hf. In our tests it moved some heavy elements' by next to nothing, and Bi's in Bi₂Se₃ by over half.", "The gradients are those of the magnetic state, whose order, uneven filling of the orbitals or slight distortion can give a site a gradient or an asymmetry that the structure's symmetry forbids. Where it makes a site's atoms differ, the largest is given. An NQR line leaves out the hyperfine field of that order, which would split it."], "caution": "Some of these results are doubtful; see the notes after them.", "values": {"sites": {"Hf": {"Vzz_1e21_V_per_m2": -0.52, "asymmetry": 0.0, "isotope": "177Hf", "quadrupole_coupling_size_MHz": 42.3, "highest_NQR_line_MHz": 9.07}, "Ti": {"Vzz_1e21_V_per_m2": 0.41, "asymmetry": 0.0, "Vzz_axis": "along c", "isotope": "49Ti", "quadrupole_coupling_size_MHz": 2.47, "highest_NQR_line_MHz": 0.53}, "Pd1": {"Vzz_1e21_V_per_m2": -10.3, "asymmetry": 0.0, "isotope": "105Pd", "quadrupole_coupling_size_MHz": 164, "highest_NQR_line_MHz": 49.2}, "Pd2": {"Vzz_1e21_V_per_m2": -8.19, "asymmetry": 0.08, "isotope": "105Pd", "quadrupole_coupling_size_MHz": 131, "highest_NQR_line_MHz": 39.2}, "Pd3": {"Vzz_1e21_V_per_m2": -7.79, "asymmetry": 0.0, "isotope": "105Pd", "quadrupole_coupling_size_MHz": 124, "highest_NQR_line_MHz": 37.3}, "Pd4": {"Vzz_1e21_V_per_m2": -8.99, "asymmetry": 0.04, "isotope": "105Pd", "quadrupole_coupling_size_MHz": 143, "highest_NQR_line_MHz": 43.0}}}, "structure": {"cell": {"a": 3.926, "c": 11.755}, "sites": [["Hf", "1a", 0, 0, 0], ["Ti", "2g", 0, 0, 0.3366], ["Pd", "1c", 0.5, 0.5, 0], ["Pd", "2e", 0, 0.5, 0.5], ["Pd", "2h", 0.5, 0.5, 0.3357], ["Pd", "4i", 0, 0.5, 0.1715]], "relaxed_in": "r²SCAN", "starting_structure": "a calculated one from the Alexandria database"}, "ground_state": {"method": "r²SCAN", "program": "our DFT code", "energy_above_hull_meV_per_atom": 12, "magnetic_order": "ferromagnetic", "kind_of_order_is_decided_in_this_method": false}, "notes_on_the_results": {"notes": ["At Ti, a coarser mesh of k-points changes the gradient by 18%.", "The gradient at Pd1, Pd2, Pd3 and Pd4 is what is left of large parts that cancel. In our repeats of gradients over 0.3 × 10²¹ V/m² that passed our other checks, our DFT code's and VASP's sizes differed by over a quarter at 3 of 36 sites of Pd and 12 of 55 of Pt.", "At Hf, Pd1, Pd2, Pd3 and Pd4, a coarser mesh of k-points may change the gradient by up to a quarter, or by 0.04 × 10²¹ V/m² where it is small.", "The remaining notes are on the crystal's structure and ground state.", "The magnetic order is undecided, since no order with opposed spins was tried. DFT often gives a metal weak moments that the real one lacks, so this one's may not be real."]}, "run_times": {"this_property": ["Our DFT code, r²SCAN single point with electric field gradients, 2 runs (12 atoms, spin-polarised): 23 s (486 k-points) and 42 s (1,014 k-points) on 16 vCPUs (AMD EPYC)."]}}